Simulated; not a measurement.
{"formula": "CuMnCrO4", "space_group": "Imma", "property": "magnetic ground state among collinear orders", "method": {"name": "r²SCAN+U (U = 1.7 eV on Mn and 1 eV on Cr)", "program": "dft", "known_error": "On oxides and halides with a U in our tests, it told rightly whether a magnet has a net moment or is an antiferromagnet in 158 of 184, missed measured ordered moments by 0.3 μB on average, and gave an order to 10 of 11 that really have none. Its competing phases and elements may have used any of our builds. Put on one zero, their energies agreed within 0.13 meV per atom in nine of ten, but about one magnetic run in fifty ended in another state."}, "notes": ["The moments are spins alone, and a site's is that within a sphere whose radius is about 0.4 of its atom's shortest bond.", "A label such as O1 counts that element's sites, in the structure's order.", "The polarisation is averaged over about 0.1 eV.", "r²SCAN binds monovalent Cu in oxides too weakly against divalent Cu and the metal, by about 0.1 eV for each Cu atom in our test against measurement. So it makes Cu₂O unstable against CuO and Cu, though the real one is stable."], "caution": "Some of these results are doubtful; see the notes after them.", "structure": {"cell": {"a": 5.896, "b": 5.911, "c": 8.274}, "sites": [["Cu", "4e", 0, 0.25, 0.6252], ["Mn", "4a", 0, 0, 0], ["Cr", "4c", 0.25, 0.25, 0.25], ["O", "8h", 0, 0.0258, 0.234], ["O", "8i", 0.2241, 0.25, 0.01]], "relaxed_in": "r²SCAN+U (U = 1.7 eV on Mn and 1 eV on Cr)", "starting_structure": "a calculated one from the Alexandria database"}, "values": {"magnetic_order": "ferrimagnetic", "kind_of_order_is_decided_in_this_method": true, "net_moment_μB_per_formula_unit": 6.0, "magnetisation_T": 0.97, "site_moments_μB": {"Cu": -0.34, "Mn": 3.17, "Cr": 2.44, "O1": -0.04, "O2": -0.08}, "spin_polarisation_at_fermi_level_percent": 100, "whole_band_gap_of_the_insulating_spin_eV": 1.97, "list_of_orders": [{"order": "parallel spins on Mn and Cr with Cu opposed", "energy_meV_per_magnetic_atom": 0}, {"order": "spins opposed in half of the Cr–Mn pairs at 2.94 Å, all of the Cr–Cr pairs at 2.95 Å and none of the Mn–Mn pairs at 2.96 Å", "energy_meV_per_magnetic_atom": 30}, {"order": "spins opposed in half of the Cr–Mn pairs at 2.94 Å, all of the Cr–Cr pairs at 2.95 Å and all of the Mn–Mn pairs at 2.96 Å", "energy_meV_per_magnetic_atom": 53}, {"order": "Cr opposed to Mn (spins opposed in all of the Cr–Mn pairs at 2.94 Å, none of the Cr–Cr pairs at 2.95 Å and none of the Mn–Mn pairs at 2.96 Å)", "energy_meV_per_magnetic_atom": 54}]}, "ground_state": {"method": "r²SCAN+U", "program": "dft", "energy_above_hull_meV_per_atom": 14}, "notes_on_the_results": {"notes": ["By their coarse meshes of k-points, the list's energies can be several meV off.", "In r²SCAN the crystal comes out antiferromagnetic instead.", "This is the lowest state found from 11 collinear starts. The list's distances and energies, per Mn or Cr atom, are from rougher runs with fewer k-points, on the structure relaxed from parallel spins. With the two compared states relaxed and with the full k-points, the best other state whose large spins aren't parallel lies 26 meV per Mn or Cr atom higher. The list leaves out further states, from +55 up.", "The electrons with a U may settle in several states, and this is the lowest that a search found in this cell.", "It is a half-metal, with its gap in the minority spin.", "The crystal comes out as a metal with its U, which suits insulators: a U favours moments, and an order of charges or orbitals that would open a gap can be missed."]}}